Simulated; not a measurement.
{"material": "InBi on SiGe(001)", "family": "metallic compounds on silicon and germanium", "design": {"semiconductor": "SiGe", "face": "(001)", "contact": "InBi"}, "name": "InBi on SiGe(001)", "semiconductor": "SiGe", "semiconductor_face": "(001)", "contact": "InBi", "contact_structure": "relaxed from COD 9008957", "contact_space_group": "P4/nmm", "spin": "none, so any magnetic order is left out", "terminating_element": null, "segregated_element": null, "method": "Periodic cells of alternating semiconductor and contact, each with two interfaces and its own orientation of the contact, which takes the strain. The learned potential PET-MAD chose each cell's endings and arrangement. Our DFT code then relaxed all but the semiconductor's middle in r²SCAN (PAW, 480 eV). A barrier joins r²SCAN's Fermi level to the bulk's HSE06 band edges through the electrostatic potential in that middle, with spin–orbit coupling in the valence edge. It and the interface energy are means of the cell's two interfaces. The interface energy is against the bulk semiconductor and the strained contact, whose strain energy is the learned potential's, at the chemical potentials given, which are in the middle of any range that is left free, and against the pure element for any added atoms. That with no reservoir has each cell at the potentials that favour it least, of those that the two crystals allow. A relaxation has settled once its forces are under 0.12 eV/Å and the next step promises under 0.03 eV, or once they are under 0.35 eV/Å and two steps have gained under 0.03 eV.", "check_against_measurements": {"summary": "This method failed its comparison with measurements on such contacts. Against published barriers of 12 compound contacts on Si and Ge, half of them sputtered nitrides and most with one reading, it was 0.30 eV off (root mean square). The difference between two contacts was 0.36 eV off, which is worse than the 0.26 eV of predicting none, and had the right sign in only 7 of 18 pairs that differ by 0.2 eV or more. Three of the nitrides, including the worst miss, had an amorphous layer at the interface, which the calculation lacks, but it fails without them too. SiGe and interface energies are unchecked. So these values are this method's, and aren't known to be a real contact's.", "properties": {}}, "notes": ["every interface is clean and at 0 K; the search lets the outer 3 to 4 Å of each crystal mix, which for a reactive metal can take up most or all of the contact, as that may be only 11 Å thick", "the search is short and can miss the lowest arrangement, and the barriers have no image lowering or band bending", "the k-mesh is shifted to leave out the zone's centre, so states at a band's very edge aren't sampled; a negative barrier means that the Fermi level lies in the band, and its size is rough", "VASP supplied the band edges' small steps from the k-mesh to the true extrema, and the spin–orbit shift", "SiGe is an ordered crystal, which stands for the alloy with equal parts"], "caution": "Some of these results are doubtful; see the notes after them.", "electron_barrier_eV": 0.85, "hole_barrier_eV": 0.19, "hse06_band_gap_eV": 1.03, "interface_energy_J_per_m2": 0.64, "interface_energy_with_no_reservoir_J_per_m2": 0.64, "values_are": "means over the cells", "cells_without_a_result": 0, "barrier_standard_error_eV": 0.12, "barrier_standard_error_is": "from these cells' scatter", "chemical_potentials_against_the_elements_eV": {"Si": 0.01, "Ge": 0.01, "In": -0.03, "Bi": -0.03}, "cells": [{"contact_face": "(101)", "contact_strains_percent": [6.1, -3.7], "area_angstrom2": 107.6, "formula": "Bi22Ge70In22Si63", "electron_barrier_eV": 0.73, "hole_barrier_eV": 0.31, "interface_energy_J_per_m2": 0.56, "k_mesh": [4, 2, 1], "largest_force_eV_per_angstrom": 0.056, "relaxation_settled": true, "thickest_mixed_layer_angstrom": 0.0, "contact_atoms": 44, "contact_atoms_over_3.6_angstrom_from_the_semiconductors": 30, "structure_from_the_learned_potential": {"lattice_angstrom": [[3.921, 7.841, 0.0], [-11.762, 3.921, 0.0], [-6.516, -1.117, 40.715]], "species": ["Bi", "Bi", "Bi", "In", "In", "In", "Bi", "Bi", "In", "Bi", "Bi", "In", "In", "Ge", "Ge", "Ge", "Ge", "Ge", "Ge", "Ge", "Si", "Si", "Si", "Si", "Si", "Si", "Si", "Ge", "Ge", "Ge", "Ge", "Ge", "Ge", "Ge", "Si", "Si", "Si", "Si", "Si", "Si", "Si", "Ge", "Ge", "Ge", "Ge", "Ge", "Ge", "Ge", "Si", "Si", "Si", "Si", "Si", "Si", "Si", "Ge", "Ge", "Ge", "Ge", "Ge", "Ge", "Ge", "Si", "Si", "Si", "Si", "Si", "Si", "Si", "Ge", "Ge", "Ge", "Ge", "Ge", "Ge", "Ge", "Si", "Si", "Si", "Si", "Si", "Si", "Si", "Ge", "Ge", "Ge", "Ge", "Ge", "Ge", "Ge", "Si", "Si", "Si", "Si", "Si", "Si", "Si", "Ge", "Ge", "Ge", "Ge", "Ge", "Ge", "Ge", "Si", "Si", "Si", "Si", "Si", "Si", "Si", "Ge", "Ge", "Ge", "Ge", "Ge", "Ge", "Ge", "Si", "Si", "Si", "Si", "Si", "Si", "Si", "Ge", "Ge", "Ge", "Ge", "Ge", "Ge", "Ge", "Si", "Si", "Si", "Si", "Si", "Si", "Si", "Ge", "Ge", "Ge", "Ge", "Ge", "Ge", "Ge", "In", "In", "In", "Bi", "Bi", "Bi", "In", "In", "In", "In", "Bi", "Bi", "Bi", "In", "In", "In", "Bi", "Bi", "Bi", "Bi", "Bi", "Bi", "In", "In", "In", "In", "In", "In", "Bi", "Bi", "Bi"], "cartesian_positions_angstrom": [[-7.37, 7.555, -17.875], [-4.456, 2.955, -17.533], [1.703, 7.195, -18.345], [-9.84, 5.803, -17.582], [-3.924, 9.469, -17.236], [-0.819, 5.658, -17.359], [-5.495, 5.891, -15.098], [-1.781, 1.974, -15.017], [-2.44, 5.878, -14.99], [-6.312, 9.826, -14.987], [2.255, 5.861, -14.991], [-2.085, 9.814, -15.048], [-10.531, 5.898, -14.87], [-1.944, 7.834, -13.27], [-5.841, 3.913, -13.239], [-5.867, 7.811, -13.199], [2.005, 7.852, -13.148], [-1.949, 3.975, -13.182], [-9.853, 3.992, -13.173], [-9.81, 7.793, -13.168], [-0.017, 7.845, -11.856], [-7.833, 3.945, -11.882], [-3.877, 7.898, -11.851], [-3.908, 3.9, -11.821], [-7.839, 7.786, -11.82], [-0.0, 3.978, -11.796], [-7.826, 11.758, -11.736], [-3.914, 9.839, -10.438], [-3.919, 5.9, -10.457], [-3.92, 1.952, -10.422], [-0.004, 5.918, -10.401], [-7.841, 9.762, -10.404], [0.001, 1.995, -10.396], [-7.838, 5.854, -10.409], [-5.872, 9.801, -9.032], [-1.961, 9.81, -9.034], [-1.977, 5.898, -9.032], [-1.965, 1.969, -9.022], [-5.866, 5.881, -9.04], [1.959, 5.882, -9.015], [-9.799, 5.884, -9.016], [-5.874, 7.838, -7.639], [-1.968, 3.933, -7.637], [-1.968, 7.851, -7.635], [1.965, 7.848, -7.63], [-9.803, 3.918, -7.633], [-5.873, 3.925, -7.638], [1.959, 3.922, -7.625], [0.001, -0.0, -6.24], [-0.006, 3.922, -6.243], [-7.838, 3.922, -6.247], [-7.837, 7.844, -6.245], [-0.002, 7.842, -6.246], [-3.921, 3.923, -6.24], [-3.922, 7.842, -6.241], [0.0, 1.96, -4.852], [0.0, 5.881, -4.852], [-7.841, 5.881, -4.852], [-7.841, 9.802, -4.852], [-3.921, 1.96, -4.852], [-3.921, 5.881, -4.852], [-3.921, 9.802, -4.852], [-5.881, 9.802, -3.465], [-9.802, 5.881, -3.465], [-5.881, 1.96, -3.465], [-5.881, 5.881, -3.465], [1.96, 5.881, -3.465], [-1.96, 1.96, -3.465], [-1.96, 5.881, -3.465], [-9.802, 3.921, -2.079], [1.96, 3.921, -2.079], [-5.881, 3.921, -2.079], [-5.881, 7.841, -2.079], [1.96, 7.841, -2.079], [-1.96, 3.921, -2.079], [-1.96, 7.841, -2.079], [-3.921, 7.841, -0.693], [-7.841, 3.921, -0.693], [0.0, 7.841, -0.693], [-3.921, 3.921, -0.693], [-7.841, 7.841, -0.693], [0.0, 0.0, -0.693], [0.0, 3.921, -0.693], [-3.921, 9.802, 0.693], [-7.841, 5.881, 0.693], [-3.921, 1.96, 0.693], [-3.921, 5.881, 0.693], [-7.841, 9.802, 0.693], [0.0, 1.96, 0.693], [0.0, 5.881, 0.693], [-1.96, 5.881, 2.079], [-5.881, 1.96, 2.079], [1.96, 5.881, 2.079], [-1.96, 1.96, 2.079], [-5.881, 5.881, 2.079], [-5.881, 9.802, 2.079], [-9.802, 5.881, 2.079], [-1.96, 7.841, 3.465], [-5.881, 3.921, 3.465], [1.96, 7.841, 3.465], [-1.96, 3.921, 3.465], [-5.881, 7.841, 3.465], [-9.802, 3.921, 3.465], [1.96, 3.921, 3.465], [0.0, 3.921, 4.852], [0.0, 7.841, 4.852], [-7.841, 7.841, 4.852], [0.0, 0.0, 4.852], [-3.921, 3.921, 4.852], [-3.921, 7.841, 4.852], [-7.841, 3.921, 4.852], [0.001, 5.883, 6.237], [-3.92, 1.958, 6.247], [-7.841, 9.804, 6.249], [-0.013, 1.953, 6.25], [-3.914, 5.878, 6.235], [-3.91, 9.801, 6.243], [-7.841, 5.881, 6.24], [-5.873, 5.865, 7.62], [-1.958, 5.88, 7.629], [-5.876, 1.96, 7.645], [-5.868, 9.795, 7.633], [-9.808, 5.875, 7.63], [-1.975, 1.934, 7.658], [1.95, 5.902, 7.636], [-1.922, 7.834, 9.029], [-5.908, 3.923, 9.038], [-5.811, 7.818, 9.002], [-1.996, 3.916, 9.006], [1.941, 3.931, 8.992], [-9.807, 3.914, 9.028], [1.942, 7.824, 9.094], [-3.849, 7.813, 10.445], [-3.949, 3.924, 10.432], [-7.812, 7.829, 10.318], [-7.87, 3.9, 10.46], [-0.035, 3.927, 10.39], [-0.025, 7.853, 10.528], [-7.826, 11.756, 10.463], [-3.836, 9.766, 11.833], [-3.931, 5.864, 11.846], [-3.98, 2.011, 11.846], [-7.829, 5.919, 11.734], [-0.066, 1.982, 11.786], [-0.051, 5.835, 11.847], [-7.778, 9.739, 11.737], [-5.924, 6.344, 13.51], [-1.99, 2.339, 13.584], [2.005, 5.261, 13.354], [-9.829, 6.133, 13.606], [-5.853, 9.402, 13.651], [-1.952, 5.425, 13.777], [-5.888, 2.221, 13.704], [-1.597, 7.996, 15.67], [-9.049, 3.619, 15.913], [0.415, 4.293, 15.999], [-2.404, 0.898, 16.103], [-6.192, 4.4, 15.659], [-8.865, 9.904, 16.049], [-1.79, 4.877, 17.843], [-4.859, 9.023, 17.616], [0.532, 1.359, 16.865], [1.569, 6.977, 19.268], [-4.295, 3.242, 18.166], [-7.317, 7.34, 18.338], [-2.216, 7.76, 18.596], [-8.701, 3.598, 19.655], [0.727, 3.241, 19.229], [-4.755, 6.071, 19.31], [-7.363, 10.0, 19.866], [-1.946, 2.068, 19.848], [-4.716, 3.28, 21.224], [-7.453, 7.215, 21.438], [2.42, 7.475, 22.308], [-0.329, 6.111, 21.586], [-3.459, 9.778, 21.907], [-10.06, 5.786, 21.905]]}, "structure_relaxed_in_r2scan": {"lattice_angstrom": [[3.921, 7.841, 0.0], [-11.762, 3.921, 0.0], [-6.437, -1.099, 40.817]], "species": ["Bi", "Bi", "Bi", "In", "In", "In", "Bi", "Bi", "In", "Bi", "Bi", "In", "In", "Ge", "Ge", "Ge", "Ge", "Ge", "Ge", "Ge", "Si", "Si", "Si", "Si", "Si", "Si", "Si", "Ge", "Ge", "Ge", "Ge", "Ge", "Ge", "Ge", "Si", "Si", "Si", "Si", "Si", "Si", "Si", "Ge", "Ge", "Ge", "Ge", "Ge", "Ge", "Ge", "Si", "Si", "Si", "Si", "Si", "Si", "Si", "Ge", "Ge", "Ge", "Ge", "Ge", "Ge", "Ge", "Si", "Si", "Si", "Si", "Si", "Si", "Si", "Ge", "Ge", "Ge", "Ge", "Ge", "Ge", "Ge", "Si", "Si", "Si", "Si", "Si", "Si", "Si", "Ge", "Ge", "Ge", "Ge", "Ge", "Ge", "Ge", "Si", "Si", "Si", "Si", "Si", "Si", "Si", "Ge", "Ge", "Ge", "Ge", "Ge", "Ge", "Ge", "Si", "Si", "Si", "Si", "Si", "Si", "Si", "Ge", "Ge", "Ge", "Ge", "Ge", "Ge", "Ge", "Si", "Si", "Si", "Si", "Si", "Si", "Si", "Ge", "Ge", "Ge", "Ge", "Ge", "Ge", "Ge", "Si", "Si", "Si", "Si", "Si", "Si", "Si", "Ge", "Ge", "Ge", "Ge", "Ge", "Ge", "Ge", "In", "In", "In", "Bi", "Bi", "Bi", "In", "In", "In", "In", "Bi", "Bi", "Bi", "In", "In", "In", "Bi", "Bi", "Bi", "Bi", "Bi", "Bi", "In", "In", "In", "In", "In", "In", "Bi", "Bi", "Bi"], "cartesian_positions_angstrom": [[-7.4, 7.618, -17.904], [-4.472, 2.985, -17.632], [1.664, 7.249, -18.384], [-9.832, 5.81, -17.539], [-4.077, 9.299, -17.214], [-0.808, 5.639, -17.377], [-5.545, 5.832, -15.089], [-1.817, 2.047, -14.987], [-2.533, 5.913, -15.06], [-6.342, 9.787, -14.945], [2.282, 5.905, -14.963], [-2.074, 9.717, -15.136], [-10.598, 5.909, -14.836], [-1.932, 7.779, -13.193], [-5.832, 3.822, -13.218], [-5.874, 7.761, -13.161], [2.008, 7.899, -13.113], [-1.922, 4.069, -13.124], [-9.844, 3.984, -13.176], [-9.786, 7.803, -13.166], [0.013, 7.842, -11.806], [-7.83, 3.918, -11.869], [-3.892, 7.872, -11.818], [-3.901, 3.905, -11.802], [-7.842, 7.775, -11.796], [0.039, 3.992, -11.772], [-7.815, 11.762, -11.737], [-3.915, 9.826, -10.422], [-3.931, 5.889, -10.424], [-3.905, 1.957, -10.396], [0.011, 5.913, -10.361], [-7.839, 9.765, -10.406], [0.007, 1.992, -10.392], [-7.838, 5.84, -10.395], [-5.876, 9.798, -9.024], [-1.957, 9.809, -9.024], [-1.972, 5.894, -9.017], [-1.949, 1.967, -9.006], [-5.875, 5.875, -9.016], [1.978, 5.879, -8.996], [-9.798, 5.878, -9.008], [-5.876, 7.84, -7.631], [-1.962, 3.93, -7.626], [-1.967, 7.85, -7.627], [1.975, 7.844, -7.62], [-9.804, 3.915, -7.627], [-5.872, 3.919, -7.625], [1.967, 3.916, -7.617], [0.006, 0.0, -6.232], [0.001, 3.92, -6.239], [-7.839, 3.92, -6.242], [-7.834, 7.842, -6.238], [0.002, 7.842, -6.244], [-3.917, 3.921, -6.236], [-3.921, 7.842, -6.237], [0.0, 1.96, -4.852], [0.0, 5.881, -4.852], [-7.841, 5.881, -4.852], [-7.841, 9.802, -4.852], [-3.921, 1.96, -4.852], [-3.921, 5.881, -4.852], [-3.921, 9.802, -4.852], [-5.881, 9.802, -3.465], [-9.802, 5.881, -3.465], [-5.881, 1.96, -3.465], [-5.881, 5.881, -3.465], [1.96, 5.881, -3.465], [-1.96, 1.96, -3.465], [-1.96, 5.881, -3.465], [-9.802, 3.921, -2.079], [1.96, 3.921, -2.079], [-5.881, 3.921, -2.079], [-5.881, 7.841, -2.079], [1.96, 7.841, -2.079], [-1.96, 3.921, -2.079], [-1.96, 7.841, -2.079], [-3.921, 7.841, -0.693], [-7.841, 3.921, -0.693], [0.0, 7.841, -0.693], [-3.921, 3.921, -0.693], [-7.841, 7.841, -0.693], [0.0, 0.0, -0.693], [0.0, 3.921, -0.693], [-3.921, 9.802, 0.693], [-7.841, 5.881, 0.693], [-3.921, 1.96, 0.693], [-3.921, 5.881, 0.693], [-7.841, 9.802, 0.693], [0.0, 1.96, 0.693], [0.0, 5.881, 0.693], [-1.96, 5.881, 2.079], [-5.881, 1.96, 2.079], [1.96, 5.881, 2.079], [-1.96, 1.96, 2.079], [-5.881, 5.881, 2.079], [-5.881, 9.802, 2.079], [-9.802, 5.881, 2.079], [-1.96, 7.841, 3.465], [-5.881, 3.921, 3.465], [1.96, 7.841, 3.465], [-1.96, 3.921, 3.465], [-5.881, 7.841, 3.465], [-9.802, 3.921, 3.465], [1.96, 3.921, 3.465], [0.0, 3.921, 4.852], [0.0, 7.841, 4.852], [-7.841, 7.841, 4.852], [0.0, 0.0, 4.852], [-3.921, 3.921, 4.852], [-3.921, 7.841, 4.852], [-7.841, 3.921, 4.852], [-0.0, 5.883, 6.228], [-3.919, 1.958, 6.238], [-7.842, 9.803, 6.244], [-0.01, 1.955, 6.245], [-3.915, 5.878, 6.223], [-3.914, 9.803, 6.234], [-7.842, 5.885, 6.232], [-5.87, 5.878, 7.602], [-1.959, 5.876, 7.611], [-5.876, 1.956, 7.628], [-5.868, 9.804, 7.624], [-9.802, 5.886, 7.621], [-1.974, 1.945, 7.647], [1.947, 5.897, 7.624], [-1.929, 7.827, 9.002], [-5.909, 3.93, 8.997], [-5.819, 7.827, 8.986], [-1.987, 3.924, 8.998], [1.94, 3.938, 8.988], [-9.801, 3.927, 9.009], [1.941, 7.828, 9.062], [-3.85, 7.82, 10.423], [-3.96, 3.93, 10.4], [-7.812, 7.846, 10.308], [-7.853, 3.928, 10.433], [-0.034, 3.936, 10.386], [-0.029, 7.836, 10.492], [-7.829, 11.762, 10.426], [-3.811, 9.787, 11.786], [-4.01, 5.87, 11.811], [-4.031, 2.005, 11.798], [-7.813, 5.935, 11.713], [-0.078, 1.978, 11.745], [-0.025, 5.841, 11.837], [-7.74, 9.766, 11.703], [-5.957, 6.386, 13.546], [-2.003, 2.329, 13.558], [2.055, 5.225, 13.322], [-9.848, 6.136, 13.612], [-5.827, 9.412, 13.648], [-1.988, 5.417, 13.738], [-5.89, 2.275, 13.758], [-1.624, 7.982, 15.653], [-9.036, 3.596, 15.961], [0.312, 4.313, 16.12], [-2.416, 0.997, 16.117], [-6.193, 4.471, 15.71], [-9.041, 9.955, 16.012], [-2.034, 4.864, 17.838], [-4.786, 9.0, 17.63], [0.521, 1.318, 16.919], [1.66, 6.964, 19.373], [-4.453, 3.126, 18.414], [-7.256, 7.314, 18.332], [-2.156, 7.822, 18.599], [-8.524, 3.556, 19.72], [0.71, 3.259, 19.248], [-4.733, 6.049, 19.379], [-7.254, 9.976, 19.884], [-1.941, 2.074, 19.94], [-4.75, 3.282, 21.429], [-7.437, 7.225, 21.451], [2.458, 7.541, 22.414], [-0.223, 6.134, 21.684], [-3.506, 9.716, 22.092], [-10.035, 5.696, 21.774]]}}, {"contact_face": "(110)", "contact_strains_percent": [1.9, -4.2], "area_angstrom2": 107.6, "formula": "Bi24Ge70In27Si63", "electron_barrier_eV": 0.96, "hole_barrier_eV": 0.07, "interface_energy_J_per_m2": 0.72, "k_mesh": [4, 2, 1], "largest_force_eV_per_angstrom": 0.044, "relaxation_settled": true, "thickest_mixed_layer_angstrom": 0.0, "contact_atoms": 51, "contact_atoms_over_3.6_angstrom_from_the_semiconductors": 40, "structure_from_the_learned_potential": {"lattice_angstrom": [[3.921, 7.841, 0.0], [-11.762, 3.921, 0.0], [-6.0, -0.921, 42.297]], "species": ["Bi", "Bi", "Bi", "Bi", "Bi", "Bi", "In", "In", "In", "In", "Ge", "Ge", "Ge", "Ge", "Ge", "Ge", "Ge", "Si", "Si", "Si", "Si", "Si", "Si", "Si", "Ge", "Ge", "Ge", "Ge", "Ge", "Ge", "Ge", "Si", "Si", "Si", "Si", "Si", "Si", "Si", "Ge", "Ge", "Ge", "Ge", "Ge", "Ge", "Ge", "Si", "Si", "Si", "Si", "Si", "Si", "Si", "Ge", "Ge", "Ge", "Ge", "Ge", "Ge", "Ge", "Si", "Si", "Si", "Si", "Si", "Si", "Si", "Ge", "Ge", "Ge", "Ge", "Ge", "Ge", "Ge", "Si", "Si", "Si", "Si", "Si", "Si", "Si", "Ge", "Ge", "Ge", "Ge", "Ge", "Ge", "Ge", "Si", "Si", "Si", "Si", "Si", "Si", "Si", "Ge", "Ge", "Ge", "Ge", "Ge", "Ge", "Ge", "Si", "Si", "Si", "Si", "Si", "Si", "Si", "Ge", "Ge", "Ge", "Ge", "Ge", "Ge", "Ge", "Si", "Si", "Si", "Si", "Si", "Si", "Si", "Ge", "Ge", "Ge", "Ge", "Ge", "Ge", "Ge", "Si", "Si", "Si", "Si", "Si", "Si", "Si", "Ge", "Ge", "Ge", "Ge", "Ge", "Ge", "Ge", "In", "In", "In", "In", "In", "Bi", "Bi", "Bi", "Bi", "Bi", "Bi", "In", "In", "In", "In", "In", "In", "Bi", "Bi", "Bi", "Bi", "Bi", "Bi", "In", "In", "In", "In", "In", "In", "Bi", "Bi", "Bi", "Bi", "Bi", "Bi", "In", "In", "In", "In", "In", "In"], "cartesian_positions_angstrom": [[-0.634, 5.608, -16.762], [0.475, 1.645, -16.852], [-7.831, 10.156, -17.037], [-0.316, 8.963, -16.655], [-6.447, 4.499, -15.537], [-5.26, 7.529, -15.683], [-1.913, 2.072, -14.911], [1.978, 5.749, -14.886], [-9.231, 5.275, -14.737], [-2.588, 6.505, -14.664], [-2.032, 4.183, -13.33], [-9.746, 7.554, -13.331], [1.956, 7.832, -13.244], [-5.953, 3.265, -13.1], [-5.8, 8.58, -13.113], [-5.889, 11.144, -13.062], [-1.941, 8.522, -13.061], [0.001, 3.925, -11.98], [-7.832, 7.89, -11.903], [-3.932, 3.883, -11.871], [0.036, 7.945, -11.817], [-7.877, 11.679, -11.819], [-7.869, 3.77, -11.705], [-3.892, 8.019, -11.719], [-0.007, 5.885, -10.518], [0.004, 1.97, -10.513], [-7.79, 5.886, -10.512], [-3.963, 5.903, -10.512], [-7.906, 9.769, -10.374], [-3.853, 2.001, -10.356], [-3.92, 9.81, -10.172], [-9.783, 5.901, -9.114], [-1.976, 5.875, -9.111], [-5.878, 5.889, -9.05], [1.897, 5.872, -9.027], [-1.894, 1.973, -9.018], [-5.815, 1.967, -8.944], [-5.951, 9.8, -8.95], [-9.819, 7.826, -7.654], [-1.943, 3.944, -7.653], [-9.817, 3.964, -7.646], [-1.942, 7.805, -7.638], [1.962, 7.841, -7.638], [-5.9, 7.822, -7.609], [-5.86, 3.95, -7.612], [-0.003, 0.007, -6.242], [-0.0, 3.922, -6.245], [-7.847, 3.93, -6.25], [-7.865, 7.834, -6.241], [0.007, 7.835, -6.24], [-3.898, 3.931, -6.241], [-3.915, 7.834, -6.248], [0.0, 1.96, -4.852], [0.0, 5.881, -4.852], [-7.841, 5.881, -4.852], [-7.841, 9.802, -4.852], [-3.921, 1.96, -4.852], [-3.921, 5.881, -4.852], [-3.921, 9.802, -4.852], [-5.881, 9.802, -3.465], [-9.802, 5.881, -3.465], [-5.881, 1.96, -3.465], [-5.881, 5.881, -3.465], [1.96, 5.881, -3.465], [-1.96, 1.96, -3.465], [-1.96, 5.881, -3.465], [-9.802, 3.921, -2.079], [1.96, 3.921, -2.079], [-5.881, 3.921, -2.079], [-5.881, 7.841, -2.079], [1.96, 7.841, -2.079], [-1.96, 3.921, -2.079], [-1.96, 7.841, -2.079], [-3.921, 7.841, -0.693], [-7.841, 3.921, -0.693], [0.0, 7.841, -0.693], [-3.921, 3.921, -0.693], [-7.841, 7.841, -0.693], [0.0, 0.0, -0.693], [0.0, 3.921, -0.693], [-3.921, 9.802, 0.693], [-7.841, 5.881, 0.693], [-3.921, 1.96, 0.693], [-3.921, 5.881, 0.693], [-7.841, 9.802, 0.693], [0.0, 1.96, 0.693], [0.0, 5.881, 0.693], [-1.96, 5.881, 2.079], [-5.881, 1.96, 2.079], [1.96, 5.881, 2.079], [-1.96, 1.96, 2.079], [-5.881, 5.881, 2.079], [-5.881, 9.802, 2.079], [-9.802, 5.881, 2.079], [-1.96, 7.841, 3.465], [-5.881, 3.921, 3.465], [1.96, 7.841, 3.465], [-1.96, 3.921, 3.465], [-5.881, 7.841, 3.465], [-9.802, 3.921, 3.465], [1.96, 3.921, 3.465], [0.0, 3.921, 4.852], [0.0, 7.841, 4.852], [-7.841, 7.841, 4.852], [0.0, 0.0, 4.852], [-3.921, 3.921, 4.852], [-3.921, 7.841, 4.852], [-7.841, 3.921, 4.852], [0.011, 5.879, 6.22], [-3.929, 1.96, 6.217], [-7.823, 9.79, 6.259], [0.011, 1.946, 6.239], [-3.937, 5.893, 6.242], [-3.937, 9.811, 6.263], [-7.839, 5.877, 6.276], [-1.952, 5.932, 7.582], [-1.972, 1.899, 7.586], [-5.871, 2.039, 7.617], [1.956, 5.814, 7.618], [-5.87, 5.902, 7.691], [-9.816, 5.842, 7.676], [-5.885, 9.791, 7.709], [-1.985, 3.915, 8.849], [-1.92, 7.924, 8.956], [1.949, 7.758, 8.984], [1.921, 3.883, 9.066], [-5.842, 3.946, 9.104], [-5.873, 7.834, 9.138], [-9.819, 3.91, 9.13], [-3.774, 3.934, 10.418], [-0.152, 3.899, 10.345], [0.011, 7.85, 10.407], [-3.79, 7.857, 10.437], [3.82, 7.828, 10.482], [-7.906, 7.804, 10.5], [-7.813, 3.928, 10.504], [-3.256, 1.955, 11.754], [-3.298, 5.895, 11.785], [-0.628, 5.865, 11.681], [-0.571, 1.99, 11.787], [-3.71, 9.804, 11.855], [-7.98, 9.775, 11.886], [-7.822, 5.86, 11.927], [1.514, 5.562, 13.354], [-5.506, 6.398, 13.385], [-5.395, 2.168, 13.346], [-10.11, 5.728, 13.445], [-5.795, 9.338, 13.461], [-6.205, 4.237, 15.345], [4.609, 7.431, 15.243], [-0.465, 5.848, 15.575], [-1.396, 2.454, 15.872], [-8.629, 7.693, 15.37], [-2.444, 8.252, 15.674], [-4.634, 6.487, 16.733], [1.074, 7.974, 17.107], [-9.636, 5.415, 17.104], [-3.897, 3.424, 17.1], [1.463, 4.77, 17.6], [-4.804, 10.068, 16.761], [-0.256, 2.476, 18.774], [-6.571, 8.075, 18.411], [-1.462, 9.142, 18.652], [-2.408, 5.452, 18.964], [3.111, 6.817, 19.2], [-7.398, 4.357, 18.869], [-3.822, 3.307, 20.659], [1.457, 4.629, 20.728], [-5.083, 10.047, 20.329], [0.665, 7.98, 20.566], [-9.411, 5.639, 20.751], [-4.637, 6.843, 20.438], [-7.015, 11.336, 22.36], [-6.137, 4.776, 22.148], [-0.984, 5.797, 21.886], [-1.655, 1.861, 22.524], [-8.071, 8.033, 22.737], [-2.878, 8.879, 22.114], [0.881, 7.334, 23.913], [-9.383, 5.585, 24.151], [-4.314, 6.714, 23.782], [2.191, 4.977, 25.313], [-4.639, 10.232, 24.253], [-3.98, 3.155, 24.081]]}, "structure_relaxed_in_r2scan": {"lattice_angstrom": [[3.921, 7.841, 0.0], [-11.762, 3.921, 0.0], [-6.041, -0.955, 42.23]], "species": ["Bi", "Bi", "Bi", "Bi", "Bi", "Bi", "In", "In", "In", "In", "Ge", "Ge", "Ge", "Ge", "Ge", "Ge", "Ge", "Si", "Si", "Si", "Si", "Si", "Si", "Si", "Ge", "Ge", "Ge", "Ge", "Ge", "Ge", "Ge", "Si", "Si", "Si", "Si", "Si", "Si", "Si", "Ge", "Ge", "Ge", "Ge", "Ge", "Ge", "Ge", "Si", "Si", "Si", "Si", "Si", "Si", "Si", "Ge", "Ge", "Ge", "Ge", "Ge", "Ge", "Ge", "Si", "Si", "Si", "Si", "Si", "Si", "Si", "Ge", "Ge", "Ge", "Ge", "Ge", "Ge", "Ge", "Si", "Si", "Si", "Si", "Si", "Si", "Si", "Ge", "Ge", "Ge", "Ge", "Ge", "Ge", "Ge", "Si", "Si", "Si", "Si", "Si", "Si", "Si", "Ge", "Ge", "Ge", "Ge", "Ge", "Ge", "Ge", "Si", "Si", "Si", "Si", "Si", "Si", "Si", "Ge", "Ge", "Ge", "Ge", "Ge", "Ge", "Ge", "Si", "Si", "Si", "Si", "Si", "Si", "Si", "Ge", "Ge", "Ge", "Ge", "Ge", "Ge", "Ge", "Si", "Si", "Si", "Si", "Si", "Si", "Si", "Ge", "Ge", "Ge", "Ge", "Ge", "Ge", "Ge", "In", "In", "In", "In", "In", "Bi", "Bi", "Bi", "Bi", "Bi", "Bi", "In", "In", "In", "In", "In", "In", "Bi", "Bi", "Bi", "Bi", "Bi", "Bi", "In", "In", "In", "In", "In", "In", "Bi", "Bi", "Bi", "Bi", "Bi", "Bi", "In", "In", "In", "In", "In", "In"], "cartesian_positions_angstrom": [[-0.703, 5.382, -16.693], [0.522, 1.543, -16.725], [-7.818, 10.132, -16.975], [-0.381, 8.859, -16.551], [-6.378, 4.489, -15.524], [-5.375, 7.605, -15.7], [-1.878, 2.081, -14.88], [2.126, 5.704, -14.765], [-9.161, 5.25, -14.65], [-2.671, 6.556, -14.64], [-2.032, 4.202, -13.304], [-9.748, 7.492, -13.252], [1.941, 7.832, -13.217], [-5.958, 3.281, -13.045], [-5.804, 8.572, -13.06], [-5.882, 11.115, -13.017], [-1.95, 8.556, -13.03], [-0.006, 3.924, -11.938], [-7.825, 7.882, -11.86], [-3.94, 3.892, -11.845], [0.013, 7.924, -11.8], [-7.864, 11.697, -11.802], [-7.872, 3.781, -11.671], [-3.891, 8.001, -11.701], [-0.005, 5.883, -10.491], [-0.007, 1.968, -10.487], [-7.794, 5.882, -10.479], [-3.958, 5.903, -10.487], [-7.902, 9.774, -10.362], [-3.858, 1.996, -10.353], [-3.918, 9.804, -10.161], [-9.789, 5.903, -9.095], [-1.972, 5.871, -9.091], [-5.877, 5.885, -9.033], [1.906, 5.876, -9.011], [-1.907, 1.964, -9.002], [-5.815, 1.962, -8.936], [-5.947, 9.802, -8.94], [-9.818, 7.828, -7.644], [-1.947, 3.938, -7.644], [-9.818, 3.962, -7.638], [-1.941, 7.804, -7.631], [1.96, 7.839, -7.626], [-5.9, 7.822, -7.606], [-5.86, 3.944, -7.607], [-0.003, 0.008, -6.237], [-0.001, 3.922, -6.241], [-7.846, 3.929, -6.248], [-7.861, 7.834, -6.237], [0.006, 7.833, -6.234], [-3.901, 3.929, -6.236], [-3.916, 7.836, -6.246], [0.0, 1.96, -4.852], [0.0, 5.881, -4.852], [-7.841, 5.881, -4.852], [-7.841, 9.802, -4.852], [-3.921, 1.96, -4.852], [-3.921, 5.881, -4.852], [-3.921, 9.802, -4.852], [-5.881, 9.802, -3.465], [-9.802, 5.881, -3.465], [-5.881, 1.96, -3.465], [-5.881, 5.881, -3.465], [1.96, 5.881, -3.465], [-1.96, 1.96, -3.465], [-1.96, 5.881, -3.465], [-9.802, 3.921, -2.079], [1.96, 3.921, -2.079], [-5.881, 3.921, -2.079], [-5.881, 7.841, -2.079], [1.96, 7.841, -2.079], [-1.96, 3.921, -2.079], [-1.96, 7.841, -2.079], [-3.921, 7.841, -0.693], [-7.841, 3.921, -0.693], [0.0, 7.841, -0.693], [-3.921, 3.921, -0.693], [-7.841, 7.841, -0.693], [0.0, 0.0, -0.693], [0.0, 3.921, -0.693], [-3.921, 9.802, 0.693], [-7.841, 5.881, 0.693], [-3.921, 1.96, 0.693], [-3.921, 5.881, 0.693], [-7.841, 9.802, 0.693], [0.0, 1.96, 0.693], [0.0, 5.881, 0.693], [-1.96, 5.881, 2.079], [-5.881, 1.96, 2.079], [1.96, 5.881, 2.079], [-1.96, 1.96, 2.079], [-5.881, 5.881, 2.079], [-5.881, 9.802, 2.079], [-9.802, 5.881, 2.079], [-1.96, 7.841, 3.465], [-5.881, 3.921, 3.465], [1.96, 7.841, 3.465], [-1.96, 3.921, 3.465], [-5.881, 7.841, 3.465], [-9.802, 3.921, 3.465], [1.96, 3.921, 3.465], [0.0, 3.921, 4.852], [0.0, 7.841, 4.852], [-7.841, 7.841, 4.852], [0.0, 0.0, 4.852], [-3.921, 3.921, 4.852], [-3.921, 7.841, 4.852], [-7.841, 3.921, 4.852], [0.014, 5.879, 6.213], [-3.923, 1.961, 6.211], [-7.818, 9.79, 6.254], [0.01, 1.946, 6.234], [-3.929, 5.894, 6.238], [-3.935, 9.814, 6.256], [-7.834, 5.878, 6.274], [-1.941, 5.931, 7.576], [-1.968, 1.902, 7.582], [-5.864, 2.036, 7.6], [1.962, 5.815, 7.606], [-5.86, 5.896, 7.679], [-9.815, 5.845, 7.662], [-5.878, 9.794, 7.697], [-1.98, 3.917, 8.844], [-1.912, 7.928, 8.936], [1.955, 7.756, 8.97], [1.912, 3.884, 9.047], [-5.827, 3.938, 9.087], [-5.866, 7.834, 9.114], [-9.806, 3.916, 9.113], [-3.774, 3.921, 10.406], [-0.138, 3.901, 10.34], [0.019, 7.864, 10.379], [-3.787, 7.848, 10.399], [3.843, 7.838, 10.452], [-7.901, 7.795, 10.458], [-7.796, 3.928, 10.478], [-3.21, 1.942, 11.73], [-3.297, 5.894, 11.741], [-0.659, 5.891, 11.623], [-0.551, 1.987, 11.773], [-3.686, 9.787, 11.82], [-8.011, 9.769, 11.824], [-7.836, 5.864, 11.904], [1.481, 5.56, 13.237], [-5.488, 6.326, 13.322], [-5.351, 2.206, 13.258], [-10.1, 5.711, 13.45], [-5.813, 9.337, 13.353], [-6.206, 4.177, 15.319], [4.657, 7.349, 15.223], [-0.504, 5.774, 15.525], [-1.429, 2.493, 15.86], [-8.663, 7.832, 15.313], [-2.474, 8.28, 15.61], [-4.715, 6.539, 16.581], [1.051, 7.954, 16.99], [-9.626, 5.462, 16.985], [-3.875, 3.528, 17.158], [1.408, 4.779, 17.634], [-4.794, 10.094, 16.855], [-0.251, 2.37, 18.73], [-6.592, 7.978, 18.446], [-1.438, 9.114, 18.626], [-2.451, 5.698, 18.961], [3.09, 6.882, 19.165], [-7.417, 4.477, 18.819], [-3.692, 3.318, 20.525], [1.496, 4.604, 20.672], [-5.129, 10.127, 20.286], [0.666, 7.979, 20.581], [-9.317, 5.677, 20.829], [-4.738, 6.833, 20.559], [-7.015, 11.466, 22.515], [-6.078, 4.45, 22.208], [-0.967, 5.672, 21.871], [-1.682, 1.943, 22.592], [-8.026, 8.192, 22.854], [-3.007, 8.887, 22.131], [0.814, 7.343, 23.816], [-9.231, 5.646, 24.13], [-4.381, 6.61, 23.788], [2.032, 5.028, 25.358], [-4.758, 10.114, 24.306], [-4.044, 3.029, 24.223]]}}], "notes_on_the_results": {"notes": ["at hole barriers under 0.13 eV the Fermi level is inside r²SCAN's own valence band, whose holes may hold the barrier up"]}, "run_times": ["structure search with the learned potential PET-MAD, 2 runs (177 to 184 atoms): 883 to 1,033 s each on 16 vCPUs (AMD EPYC).", "r²SCAN relaxation in our DFT code, 2 runs (177 to 184 atoms): 350 to 458 s each on 16 vCPUs (AMD EPYC).", "r²SCAN single point in our DFT code (177 atoms): 251 s on 60 vCPUs (AMD EPYC).", "r²SCAN single point in our DFT code (184 atoms): 154 s on 60 vCPUs (Intel Xeon)."]}